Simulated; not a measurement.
{"formula": "ScAg2Ga", "space_group": "P6_3/mmc", "property": "electric field gradients and quadrupole couplings", "method": {"name": "r²SCAN", "program": "dft", "known_error": "In our tests on 74 crystals, 83 quadrupole couplings of various elements lay typically 10% from the measured ones, and within 25% four times in five, though small ones can be far off."}, "notes": ["The gradients are for atoms at rest. Vzz is the tensor's principal value of largest size. A coupling is the size of eQVzz/h, for the isotope's tabulated quadrupole moment Q (Stone, IAEA, INDC(NDS)-0833, 2021)."], "caution": "Some of these results are doubtful; see the notes after them.", "structure": {"cell": {"a": 4.455, "c": 8.627}, "sites": [["Sc", "2c", "1/3", "2/3", 0.25], ["Ag", "4f", "1/3", "2/3", 0.588], ["Ga", "2a", 0, 0, 0]], "relaxed_in": "r²SCAN", "starting_structure": "a guess, made by putting other elements into a known structure and scaling its cell"}, "values": {"sites": {"Sc": {"Vzz_1e21_V_per_m2": -0.98, "asymmetry": 0.0, "isotope": "45Sc", "quadrupole_coupling_size_MHz": 5.21, "highest_NQR_line_MHz": 1.12}, "Ag": {"Vzz_1e21_V_per_m2": -1.86, "asymmetry": 0.0}, "Ga": {"Vzz_1e21_V_per_m2": 9.68, "asymmetry": 0.0, "Vzz_axis": "along c", "isotope": "69Ga", "quadrupole_coupling_size_MHz": 40.0, "highest_NQR_line_MHz": 20.0}}}, "ground_state": {"method": "r²SCAN", "program": "dft", "energy_above_hull_meV_per_atom": 110, "magnetic_order": "none"}, "notes_on_the_results": {"notes": ["By Löwdin's projections, Ga's p orbital along the axis of Vzz holds 0.81 electrons, and the two across it 1.04 each on average. These counts move charge from anions to cations, so they compare only between sites with like neighbours, and to about 0.03 electron. In our tests such counts followed large changes of a gradient, but not always those of about 10%.", "At Sc and Ag, a coarser mesh of k-points may change the gradient by up to a quarter, or by 0.04 × 10²¹ V/m² where it is small.", "The remaining notes are on the crystal's structure and ground state.", "Another structure of this formula, one built by analogy with a form of ScAg₂Al, in space group Fm-3m, lies 40 meV per atom below the crystal."]}, "run_times": {"this_property": ["r²SCAN single point with electric field gradients (8 atoms, 3,240 k-points): 7 s on 16 vCPUs (AMD EPYC).", "r²SCAN single point with electric field gradients (8 atoms, 1,568 k-points): 45 s on 4 vCPUs (Intel Xeon).", "r²SCAN single point (8 atoms, 726 k-points): 28 s on 4 vCPUs (Intel Xeon).", "Together these used 6.7 vCPU-minutes."]}}